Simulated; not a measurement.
{"formula": "PrCdAsO", "space_group": "P4/nmm", "property": "effective masses", "method": {"name": "r²SCAN without spin–orbit coupling or phonons, as the bare bands' conductivity masses, averaged over each edge's carriers at 300 K", "program": "Our DFT code and BoltzTraP2 26.3.1", "known_error": "We have no test with 4f electrons in the core, and in our tests against HSE06 with spin–orbit coupling, r²SCAN's mean masses were 8% off for the electrons of 12 semiconductors and 13% off for the holes of nine, which were mostly too light."}, "notes": ["A carrier's mass is the harmonic mean over directions.", "The distance to the next band is the least at one k-point, among the states within 0.1 eV of the edge.", "Real 4f levels, which are left out, can lie within the gap, and then take the place of a band edge.", "The remaining notes are on the crystal's structure and ground state.", "Pr is calculated as trivalent, with its 4f electrons held in the core, so their moment and levels are left out. Its PAW file is pslibrary's, regenerated with an added f projector that was set by agreement with VASP.", "Pr's filled 4f level can really lie above the anions' bands, and narrow the gap greatly.", "The gap in r²SCAN is typically 20 to 30% too narrow, by our tests."], "values": {"electron_mass_mₑ": 0.47, "electron_masses_by_direction_mₑ": {"in the ab plane": 0.47, "along c": 0.46}, "electron_density_of_states_mass_mₑ": 0.48, "effective_density_of_conduction_states_at_300_K_per_cm3": 8.3e+18, "conduction_bottom_at": "Γ", "distance_to_the_next_conduction_band_eV": 0.04, "hole_mass_mₑ": 0.47, "hole_masses_by_direction_mₑ": {"in the ab plane": 0.34, "along c": 1.8}, "hole_density_of_states_mass_mₑ": 1.9, "effective_density_of_valence_states_at_300_K_per_cm3": 6.4e+19, "valence_top_at": "Γ", "distance_to_the_next_valence_band_eV": 0.0}, "structure": {"origin_choice": 2, "cell": {"a": 4.201, "c": 9.302}, "sites": [["Pr", "2c", 0.25, 0.25, 0.3772], ["Cd", "2a", 0.75, 0.25, 0], ["As", "2c", 0.25, 0.25, 0.8074], ["O", "2b", 0.75, 0.25, 0.5]], "relaxed_in": "r²SCAN", "starting_structure": "a calculated one, made by putting other elements into a structure from the Materials Project or the Crystallography Open Database and relaxing it with the learned potential PET-OMat"}, "ground_state": {"method": "r²SCAN", "program": "our DFT code", "energy_above_hull_meV_per_atom": 0, "magnetic_order_without_4f_moments": "none"}, "notes_on_the_results": {"notes": ["Two bands meet at the valence top, to within 5 meV."]}, "run_times": {"this_property": ["Our DFT code, r²SCAN single point with band energies, 2 runs (8 atoms, 64 k-points): 9 s (bands at 1 k-point) and 10 s (bands at 40 k-points) on 4 vCPUs (Intel Xeon).", "Our DFT code, r²SCAN single point with band energies, 5 runs (8 atoms, 64 k-points): from 7 s (bands at 254 k-points) to 26 s (bands at 248 k-points) on 16 vCPUs (Intel Xeon), summing to 75 s.", "BoltzTraP2, band interpolation and Boltzmann transport (8 atoms, 4 bands, 704 irreducible k-points): 28 s on 4 vCPUs (Intel Xeon).", "Together these used 23 vCPU-minutes."]}}